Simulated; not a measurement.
{"formula": "Fe2As", "space_group": "P4/nmm", "property": "the elastic constants, and the bulk, shear and Young's moduli", "method": {"name": "small strains, starting from the crystal as relaxed in PBE+D3", "program": "our DFT code", "run_in": "PBE+D3", "as_run": ["Our DFT code strained the relaxed crystal, in PBE+D3."], "by_quantity": ["bulk modulus: PBE+D3, Hill's mean"], "in_general": "The cell is strained slightly along each independent direction, its atoms are relaxed, and the elastic constants are read from the stresses, in the ground state's own method and magnetic order. The moduli are Hill's means for a dense polycrystal at 0 K. They say how a perfect crystal gives at first, and nothing of when it yields or breaks. Our DFT code, VASP or ABINIT gives the forces and stresses, and our own scripts fit the constants to them. Outside our DFT code they also relax the atoms, and they correct VASP's stress for its cutoff."}, "notes": ["Our DFT code strained the relaxed crystal, in PBE+D3."], "structure": {"origin_choice": 2, "cell": {"a": 3.561, "c": 5.829}, "sites": [["Fe", "2a", 0.75, 0.25, 0], ["Fe", "2c", 0.25, 0.25, 0.3304], ["As", "2c", 0.25, 0.25, 0.7312]], "relaxed_in": "PBE+D3", "starting_structure": "a measured one from the Crystallography Open Database"}, "values": {"bulk_modulus_in_GPa": 164, "shear_modulus_in_GPa": 38, "Young's_modulus_in_GPa": 106}, "notes_on_the_results": {"notes": ["Elastic constants in GPa (atoms relaxed under strains of about 2%, x along a and y in the plane of a and b): C₁₁ = 210, C₁₂ = 110, C₁₃ = 145, C₃₃ = 305, C₄₄ = 21.0, C₆₆ = 64.0.", "A polycrystal, by Hill's mean: bulk modulus 164 GPa, shear modulus 38.2 GPa, Young's modulus 106 GPa, Poisson's ratio 0.39."]}, "run_times": {"this_calculation": ["Our DFT code, PBE+D3 relaxation in a fixed cell for the elastic constants, 5 runs (12 atoms, 2,166 k-points, spin-polarised): from 45 s (3 steps) to 8.5 min (6 steps) on 16 vCPUs, summing to 18 min."]}}